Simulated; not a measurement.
{"property": "capture of carriers at a defect's level", "host": "polar orthorhombic HfO₂", "formula": "HfO2", "space_group": "Pca2_1", "defect": "N on a site of O", "symbol": "N_O", "level": "(+4/+3)", "lies_on": "site 1 of O's 2 kinds (3 Hf at a mean 2.10 Å in the crystal)", "series": ["Capture at the levels of N_O in polar orthorhombic HfO₂", "Capture at the (+4/+3) level of N_O in polar orthorhombic HfO₂, alone and with a neighbouring defect", "Capture at the (+4/+3) level of defects on a site of O in polar orthorhombic HfO₂", "Capture at the (+4/+3) level of N on an anion's site, in several hosts"], "method": "Every value is calculated by DFT, and not measured, in our plane-wave PAW DFT code. Each is under its method's name: the screened hybrid HSE06; DD-r²SCAN, which is r²SCAN with a share of 1/ε∞ = 0.212 of unscreened exact exchange; the middle-range hybrid HISS; or plain r²SCAN, whose gap is too narrow. The cell has 144 sites, on r²SCAN's lattice, with one mean-value k-point and smooth cutoffs centred on 510 eV (HSE06 and HISS) and 540 eV (DD-r²SCAN and r²SCAN). Each charge's start came from a search of many sites, shapes and spins in r²SCAN and HSE06, on an earlier build. HSE06 relaxed those starts. To find two states that a downhill path joins, one charge's structure is then given the other charge and relaxed. Each method relaxed both states at those spins, and followed each along the line through the minima, with closed shells kept unpolarised. Lower electronic states were searched for at both minima's structures, and not at the other points. The points take a looser SCF tolerance than the default, which moved a test's energy by under 0.2 meV. Where the carrier leaves its orbital on the defect, the difference of the two curves is extended as a straight line. Levels have Kumagai and Oba's correction (Phys. Rev. B 89, 195205), and count from that method's own band edges. The ions beyond the cell are added, as a second vibration that a point charge displaces, to the relaxation energies, Huang–Rhys factors, light, barriers and cross-sections. Cross-sections follow Alkauskas, Yan and Van de Walle (Phys. Rev. B 90, 075202), on each method's anharmonic curves. All take HSE06's electron–phonon coupling with the bands within 26 meV of the edge, uncorrected for the cell's charge, and a point charge's Sommerfeld factor at HSE06's harmonic mean mass. That analysis is by our own code. There is no spin–orbit coupling, dispersion term, vibrational entropy or narrowing of the gap by vibrations.", "lab_check": {"result": "This kind missed most of the marks that were set before it was compared with measurements. Only its levels passed. The figures are HSE06's, mostly for Si, Ge and GaN, and no gate oxide or silicon nitride was checked.", "levels": "Passed in HSE06 and DD-r²SCAN, and missed in the other two. 55 of 57 were found, and missed by 0.13 eV on average (10% of the gap), and by up to 0.67. DD-r²SCAN's missed by 0.13, HISS's by 0.18 and r²SCAN's by 0.28. Differences within a host missed by 0.14 eV, which is 90% of their mean size, though those over 0.2 eV had the right sign in 93% of pairs. The only three in oxides (Ga₂O₃ and ZnO) were all about 0.4 eV too shallow (34 to 71% of their depth). HSE06's gaps of GaN and AlN are 8% too narrow, and the other hybrids' 5 to 16% too wide. Oxides' gaps may be further off.", "relaxation_energies": "Missed. 20 were too large by 0.17 eV on average (53% of the measured mean), as an offset and not a factor, and the other hybrids' were larger still. In GaN about 0.07 eV of that comes from how the measured ones are defined. Changes within a host were good to 28%, and those over 0.1 eV had the right sign in 96% of pairs. Ten phonon energies were 37% too low, largely as they leave out the ions beyond the cell.", "light": "Missed. All 16 energies were too low, by 0.45 eV on average (17%; DD-r²SCAN's missed by 12% and HISS's by 11%) and by up to 1.3 in ZnO, though changes over 0.2 eV within a host all had the right sign. Ten widths in GaN were within 11% on average, but their order was unreliable.", "cross_sections": "Missed badly. 30 of 44 got a value. The 16 that release under three times their relaxation energy were off by a median factor of 10, and by up to 10⁵. The other 14 were off by a median factor of about 6,000, and by up to 10¹⁰ or more, nearly all too low, as were all 7 at attractive centres.", "barriers": "Missed. The cross-sections' own had a value for only 11, which missed by 0.02 eV on average, or as much as their size. Of the 16 classical barriers on the curves, 8 were under 0.1 eV, and the rest were 0.12 to 2.3 eV. So a high barrier or a small cross-section here doesn't show that the real capture is slow."}, "known_error": "A random sample, of 69 levels of 25 defects, was repeated in HSE06 in a cell about twice as large, at one k-point. In gaps over 2 eV the levels moved by 0.3% of the gap on average, the relaxation energies by 1.5% of their mean and the barriers by 5% of theirs. In narrower gaps those were 1.3%, 7% and 27%, the last mostly in a few cases. Cross-sections typically moved under twofold, but at worst by over 10⁵ (in Ge). By the later, fuller set of those repeats, about one in nine distances between the minima, and one in seven Huang–Rhys factors, moved by 10% or more. Searching 26 crossings in all coordinates changed their barriers by about 20% of their mean, and lowered 5 by over 0.1 eV. In a small cell, VASP's HSE06 repeated 172 sums of the two relaxation energies to 0.3% of their mean in the wider gaps, and to 0.5% in the narrower. In one more it ended in another electronic state, and was 55% higher. A barrier that rests on an extended curve is rough. Searching 61 defects again, with three times the random moves, found a lower state at 7 of their 183 stable charges (4%).", "definitions": "Q is the mass-weighted distance along the straight line from the higher charge's minimum (x = 0) to the lower's (x = 1). A charge's relaxation energy is its energy at the other's structure above its own minimum. Its phonon energy is from the cell's curvature along Q about that minimum, and its Huang–Rhys factor counts the phonons in its relaxation. A barrier on the curves is the least classical energy at which the two states meet, with the carrier at its band's edge. Tunnelling or a crossing off the line can make a real activation energy far lower, and a repulsive centre's field adds to it. Marcus's is (released − λ)²/4λ, for the mean relaxation energy λ, where the two are within twofold. A capture is inverted if it releases more than the final charge's relaxation energy. Light's energies are vertical ones, between the level and that band's edge. They're given where they lie in the gap and both charges keep the carrier on the defect, and don't show that it glows. A width is at half height, for a Gaussian. It takes one vibration along the line for all those in the cell, and so is narrower than they would give wherever soft and stiff ones both take part. A cross-section is for direct capture by many phonons alone, into one final structure, and is the coefficient over √(3kT/m), with the density-of-states mass. It leaves out capture through excited or hydrogen-like states, other vibrations, Auger capture and light, so a real one can be far larger. The carrier is taken to be in its band, though many oxides trap holes by themselves. A host's atom between the sites, with an empty site beside it, has sometimes just swung aside by about 1 Å, with its bonds whole. A small v is a vacancy.", "notes_with_values_in_HSE06_unless_they_name_another_method": ["Some of these results are doubtful; see the notes after them."], "band_gap_eV": {"HSE06": 6.09, "DD-r²SCAN": 6.88, "HISS": 6.97, "r²SCAN": 4.94}, "level_above_valence_band_eV": {"HSE06": 0.93, "DD-r²SCAN": 1.31, "HISS": 1.41, "r²SCAN": 0.2}, "distance_between_the_minima_u½Å": {"HSE06": 2.92, "DD-r²SCAN": 2.96, "HISS": 2.97, "r²SCAN": 2.81}, "longest_move_of_an_atom_Å": {"HSE06": 0.18, "DD-r²SCAN": 0.19, "HISS": 0.18, "r²SCAN": 0.19}, "part_of_each_relaxation_energy_from_ions_beyond_the_cell_eV": 0.29, "states": [{"charge": 4, "net_spin_μB": 1, "structure_in_HSE06": "One N lies between the sites, with 2 O at 1.32 to 1.34 Å and 3 Hf at 2.27 to 2.76 Å. A 3-fold site of O is empty, 1.54 Å from the N. Of the host's other atoms, these have drawn apart: Hf–O from 2.14 to 2.79 Å.", "relaxation_is_a_rough_one_from_an_extended_curve_in": "r²SCAN", "relaxation_energy_eV": {"HSE06": 1.34, "DD-r²SCAN": 1.41, "HISS": 1.49, "r²SCAN": 1.07}, "phonon_energy_meV": {"HSE06": 34, "DD-r²SCAN": 34, "HISS": 35, "r²SCAN": 32}, "Huang_Rhys_factor": {"HSE06": 35.0, "DD-r²SCAN": 36.0, "HISS": 38.0, "r²SCAN": 28.0}}, {"charge": 3, "net_spin_μB": 0, "structure_in_HSE06": "One N lies between the sites, with 2 O at 1.42 to 1.43 Å and 3 Hf at 2.16 to 2.79 Å. A 3-fold site of O is empty, 1.42 Å from the N.", "relaxation_energy_eV": {"HSE06": 1.42, "DD-r²SCAN": 1.48, "HISS": 1.53, "r²SCAN": 1.32}, "phonon_energy_meV": {"HSE06": 33, "DD-r²SCAN": 33, "HISS": 34, "r²SCAN": 32}, "Huang_Rhys_factor": {"HSE06": 38.0, "DD-r²SCAN": 39.0, "HISS": 40.0, "r²SCAN": 35.0}}], "electron_capture": {"reaction": "N_O(+4) + e⁻ → N_O(+3)", "centre": "attractive", "energy_released_eV": {"HSE06": 5.16, "DD-r²SCAN": 5.56, "HISS": 5.56, "r²SCAN": 4.74}, "barrier_on_the_curves_eV": {"HSE06": "over 2.5", "DD-r²SCAN": "over 2.5", "HISS": "over 2.5", "r²SCAN": "over 2.5"}, "Marcus's_barrier_eV": {"HSE06": "over 2.5", "DD-r²SCAN": "over 2.5", "HISS": "over 2.5", "r²SCAN": "over 2.5"}, "emitted_light_eV": {"HSE06": 3.74, "DD-r²SCAN": 4.08, "HISS": 4.03, "r²SCAN": 3.42}, "its_width_at_0_K_eV": {"HSE06": 0.58, "DD-r²SCAN": 0.59, "HISS": 0.61, "r²SCAN": 0.57}, "doubts_on_the_cross_section": "In HSE06 the capture releases over three times its relaxation energy, where one vibration gives far too little, and other routes usually take over. An attractive centre often captures much faster through its hydrogen-like states.", "direct_multiphonon_cross_section_at_300_K_cm²": {"HSE06": "under 1e-24", "DD-r²SCAN": "under 1e-24", "HISS": "under 1e-24", "r²SCAN": "under 1e-24"}, "in_HSE06": {"coupling_eV_per_u½Å": 0.012, "coupling_taken_at": "N_O(+3)", "Sommerfeld_factor_at_300_K": 40.0}}, "hole_capture": {"reaction": "N_O(+3) + h⁺ → N_O(+4)", "centre": "repulsive", "energy_released_eV": {"HSE06": 0.93, "DD-r²SCAN": 1.31, "HISS": 1.41, "r²SCAN": 0.2}, "barrier_on_the_curves_eV": {"HSE06": 0.04, "DD-r²SCAN": 0.0, "HISS": 0.0}, "Marcus's_barrier_eV": {"HSE06": 0.04, "DD-r²SCAN": 0.0, "HISS": 0.0, "r²SCAN": 0.21}, "absorbed_light_that_frees_the_carrier_eV": {"HSE06": 2.35, "DD-r²SCAN": 2.79, "HISS": 2.94, "r²SCAN": 1.52}, "doubts_on_the_cross_section": "A point charge overstates the repulsion of so heavy or weakly screened a carrier.", "direct_multiphonon_cross_section_at_300_K_cm²": {"HSE06": 2.4e-20, "DD-r²SCAN": 8.9e-20, "HISS": 8.7e-20, "r²SCAN": 2.3e-23}, "its_range_among_the_hybrids_in_decades": 0.6, "in_HSE06": {"coupling_eV_per_u½Å": 0.024, "coupling_taken_at": "N_O(+4)", "Sommerfeld_factor_at_300_K": 5.6e-06, "coefficient_at_300_K_cm³_per_s": 1.5e-13, "cross_section_cm²": {"150 K": 4.9e-22, "450 K": 1.5e-19}, "its_activation_energy_near_300_K_eV": 0.13}}, "agreement_between_methods": {"the_level_lies": {"in the gap's lower half": "HSE06, DD-r²SCAN, HISS and r²SCAN"}, "the_lower_barrier_on_the_curves_is": {"the hole's": "HSE06, DD-r²SCAN, HISS and r²SCAN"}, "the_electron's_capture_is": {"inverted": "HSE06, DD-r²SCAN, HISS and r²SCAN"}, "the_hole's_capture_is": {"not inverted": "HSE06, DD-r²SCAN, HISS and r²SCAN"}, "range_of_λ_among_the_hybrids_as_percent_of_its_mean": 9}, "atoms_in_HSE06": {"orbital_that_takes_the_carrier": "By Löwdin's projections at x = 0.5 and one k-point, which can make like atoms differ, it has 43% on N1 (mostly p), 17% on O1 (mostly p), 12% on O2 (mostly p), 6% on Hf2 (mostly d) and 6% on Hf1 (mostly d), and 2% on the half of the atoms that is furthest from the defect.", "bonds_and_near_distances_that_change_most_Å_from_+4_to_+3": ["Hf4–O1 2.794 → 2.620", "Hf2–N1 2.333 → 2.188", "Hf1–N1 2.266 → 2.157", "O1–N1 1.317 → 1.425", "Hf1–O2 2.391 → 2.296", "O2–N1 1.339 → 1.432"], "columns": "atom | place at x = 0, in Å from the defect's middle | move to x = 1, in Å | moments at x = 0 and 1, in μB | Bader charges likewise", "nearest_atoms": ["N1 | 0.65 0.24 -0.35 | -0.18 0.03 -0.03 | 0.45 0.00 | 0.09 -0.27", "O1 | 0.77 0.45 -1.64 | -0.04 0.03 -0.12 | 0.21 0.00 | -0.79 -0.91", "O2 | 1.85 0.37 0.23 | -0.09 -0.05 0.00 | 0.14 0.00 | -0.84 -0.94", "Hf1 | 0.21 1.77 1.26 | 0.02 -0.04 -0.07 | 0.05 0.00 | 2.71 2.72", "Hf2 | -0.19 -1.53 -1.62 | 0.09 0.08 0.02 | 0.04 0.00 | 2.72 2.72", "O3 | -1.36 -2.40 -0.19 | 0.02 0.01 0.00 | 0.00 0.00 | -1.40 -1.41", "Hf3 | -2.59 -1.31 1.16 | 0.02 0.00 -0.01 | 0.00 0.00 | 2.76 2.76", "O4 | 1.25 -2.22 -0.22 | 0.02 -0.04 -0.01 | 0.02 0.00 | -1.38 -1.39", "O5 | -1.75 -0.13 2.65 | -0.01 -0.02 0.02 | 0.00 0.00 | -1.40 -1.40", "O6 | -3.18 0.40 0.30 | 0.01 0.01 0.01 | 0.00 0.00 | -1.38 -1.39", "O7 | 1.36 2.82 -0.20 | -0.01 0.03 -0.01 | 0.00 0.00 | -1.39 -1.39", "O8 | -1.74 -0.28 -2.15 | -0.03 0.01 -0.01 | 0.00 0.00 | -1.38 -1.38", "O9 | -1.32 2.38 -0.15 | -0.03 0.05 -0.02 | 0.01 0.00 | -1.40 -1.39", "Hf4 | 0.16 1.56 -4.13 | 0.01 -0.01 0.04 | 0.00 0.00 | 2.77 2.78"]}, "curves_in_HSE06": {"columns": "x | Q in u½Å | the cell's energy in eV above its own minimum, of N_O(+4) | of N_O(+3). Brackets mark a point that the curve leaves out, as one charge's electrons are changing their state there or before it, and a dash one that wasn't obtained.", "points": ["-1.46 | -4.28 | 2.597 | 6.731", "-1.08 | -3.15 | 1.401 | 4.868", "-0.71 | -2.08 | 0.605 | 3.324", "-0.35 | -1.03 | 0.146 | 2.076", "0.00 | 0.00 | 0.000 | 1.131", "0.25 | 0.73 | 0.071 | 0.634", "0.50 | 1.46 | 0.279 | 0.280", "0.75 | 2.19 | 0.611 | 0.070", "1.00 | 2.92 | 1.047 | 0.000", "1.35 | 3.96 | (1.626) | 0.136", "1.75 | 5.10 | – | 0.592", "2.16 | 6.30 | – | 1.388", "2.60 | 7.60 | – | 2.581"]}, "host_crystal": {"primitive_cell_Å": ["0.0000 5.0301 0.0000", "0.0000 0.0000 5.0588", "5.2461 0.0000 0.0000"], "supercell_matrix": [[-2, 1, -1], [1, -2, -1], [-1, -2, 1]], "nearest_image_Å": 12.4, "means_over_directions_in_r²SCAN": {"optical_permittivity": 4.71, "static_permittivity": 21.6, "mean_longitudinal_optical_phonon_meV": 81}, "masses_of_one_band_and_valley_in_HSE06": {"electron": {"density_of_states": 1.9, "harmonic_mean": 1.8}, "hole": {"density_of_states": 3.5, "harmonic_mean": 1.9}}}, "notes_on_the_results": {"notes_with_values_in_HSE06_unless_they_name_another_method": ["In N_O(+4), N has left its site.", "N_O(+4) is never the lowest charge (a negative U), by at least 0.05 eV: +5 and +3 are equal at 0.99 eV from the valence band's edge, though their lowest states and its own aren't all on one kind of site.", "In N_O(+3), N has left its site.", "When the lowest N_O(+4) was given an electron, it relaxed to a state 0.13 eV above the lowest N_O(+3), which lies on site 1 of O's 2 kinds (3 Hf at a mean 2.10 Å in the crystal)."]}, "run_times": ["HSE06 relaxation and search for lower electronic states in our DFT code, 4 runs (144 atoms): 29 to 34 s each on one H100.", "HSE06 in our DFT code: both charges' relaxations, the points of both curves, and the searches for lower electronic states (144 atoms): 200 s on one H100.", "HSE06 relaxation of the perfect supercell, and band edges in the primitive cell, in our DFT code (144 atoms): 20 s on one H200.", "HSE06 electron–phonon couplings with the band edges in our DFT code (144 atoms): 188 s on one H100.", "DD-r²SCAN in our DFT code: both charges' relaxations, the points of both curves, and the searches for lower electronic states (144 atoms): 258 s on one H100.", "DD-r²SCAN relaxation of the perfect supercell, and band edges in the primitive cell, in our DFT code (144 atoms): 23 s on one H200.", "HISS in our DFT code: both charges' relaxations, the points of both curves, and the searches for lower electronic states (144 atoms): 271 s on one H100.", "HISS relaxation of the perfect supercell, and band edges in the primitive cell, in our DFT code (144 atoms): 46 s on one H200.", "r²SCAN in our DFT code: both charges' relaxations, the points of both curves, and the searches for lower electronic states (144 atoms): 1,131 s on 32 vCPUs (AMD EPYC 9755).", "r²SCAN relaxation of the perfect supercell, and band edges in the primitive cell, in our DFT code (144 atoms): 34 s on 32 vCPUs (AMD EPYC)."]}